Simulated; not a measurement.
{"material": "amorphous As₄₀Se₆₀", "family": "selector and phase-change alloys", "design": {"base": "Se", "second": "As", "second_percent": 40, "third": null, "third_percent": 0, "fourth": null, "fourth_percent": 0}, "nominal_atomic_percent": {"As": 40.0, "Se": 60.0}, "method": "One cell of this glass, which learned potentials quenched from the melt and DFT then relaxed. One cell's values scatter about the glass's. The melts were cooled under a load, which was chosen to bring six trial glasses near their measured densities. So fast a quench leaves more disorder than a real glass has, and the composition may really crystallise or unmix. VASP then calculated the cells in r²SCAN+rVV10 at one k-point, without spin. A cell counts as relaxed if no force is over 0.15 eV/Å. A learned potential proposes how the ions follow a strain or a field, and directions in which it slides are pinned. That can leave one cell's modulus a fifth too high. The moduli are Voigt's averages, an upper bound. Neighbours are counted within 0.4 Å of the sum of their covalent radii but not across four-membered rings, and their means are over the atoms. The mean bond length averages each kind of bond's median. The formation energy is from the elements' crystals and molecules, whose runs had their own cutoff and k-meshes, with no correction. The electrons' responses are plain r²SCAN's. The spectrum is of independent electrons on a finer mesh, with the empty bands raised by HSE06's shift. Tauc's line is fitted where α is 100,000 to 400,000 per cm. The index is at 1550 nm, from that spectrum alone. The index leaves out the defects' absorption, below the Tauc gap or under 0.25 eV in r²SCAN. A nearly gapless cell's index can be a fifth from the others'.", "check_against_measurements": {"summary": "Against measurements on chalcogenide films and glasses, this method's mean error, and its root-mean-square error in a change, were: density 3% low and 4% (32 cases, and 1 with no value); Young's modulus 14% low and 20% (32 cases); index 7% high and 11% (18 cases); dielectric constant κ 4% high and 24% (8 cases, and 2 with no value); Tauc gap 22% low and 29% (27 cases). Over amorphous materials of all sorts, they were 1% high and 2% for 50 bond lengths, and 1% high and 13% for 53 coordination numbers. Between like materials the Tauc gap did no better than predicting no change. There were too few cases to judge dielectric constant κ. No formation energy or thermal conductivity was compared.", "properties": {"density": {"bar": "met", "least_change_taken_as_resolved": "10%"}, "Young's modulus": {"bar": "missed, with an error in a change of 20%, against a bar of 13% and 44% for predicting no change", "least_change_taken_as_resolved": "22%"}, "refractive index": {"bar": "missed, with an error in a change of 11%, against a bar of 3.5% and 22% for predicting no change", "least_change_taken_as_resolved": "13%"}, "mean bond length": {"bar": "missed, with an error in a change of 2.7% among films, against a bar of 2% and 22% for predicting no change", "least_change_taken_as_resolved": "4%"}, "mean coordination number": {"bar": "missed, with an error in a change of 13% (15% among films), against a bar of 10% and 69% for predicting no change", "least_change_taken_as_resolved": "17%"}}, "failed": {"Tauc gap, between like materials": "an error in a change of 29%, against a bar of 9% and 24% for predicting no change"}}, "atoms_in_the_cell": {"As": 40, "Se": 60}, "density_g_per_cm3": 4.487, "youngs_modulus_gpa": 14.786, "mean_coordination": 2.4, "mean_bond_length_angstrom": 2.426, "formation_energy_ev_per_atom": -0.036, "bulk_modulus_gpa": 13.965, "shear_modulus_gpa": 5.586, "failures": [], "structure_from_the_learned_potential": {"cubic_cell_side_angstrom": 14.145, "positions_angstrom": {"As": [[3.745, 9.433, 12.303], [1.018, 11.816, 6.397], [1.724, 6.23, 7.219], [4.381, 11.993, 1.467], [5.791, 7.264, 0.419], [3.079, 0.495, 6.273], [4.531, 4.319, 1.971], [9.713, 5.095, 11.858], [11.719, 13.288, 1.026], [5.21, 7.648, 6.642], [7.11, 2.635, 0.2], [13.565, 3.586, 6.264], [7.997, 10.971, 11.325], [9.241, 0.152, 4.344], [11.603, 7.518, 13.182], [11.757, 10.957, 6.166], [1.006, 0.084, 12.283], [7.684, 12.823, 8.224], [10.034, 8.441, 5.057], [13.163, 5.774, 1.311], [3.678, 2.624, 12.332], [7.678, 11.655, 2.78], [10.759, 2.211, 8.538], [3.1, 6.915, 10.528], [11.452, 0.596, 5.371], [13.829, 0.287, 8.487], [8.051, 6.607, 2.814], [3.754, 8.794, 3.832], [1.52, 2.442, 3.504], [1.437, 8.585, 4.563], [4.87, 12.282, 9.991], [7.73, 4.623, 6.723], [10.13, 6.467, 8.626], [4.138, 12.023, 4.032], [8.165, 2.356, 10.797], [7.201, 3.364, 4.622], [1.706, 3.156, 9.649], [11.023, 9.413, 9.969], [11.476, 11.647, 12.44], [8.437, 0.567, 0.82]], "Se": [[13.635, 0.455, 1.693], [4.265, 6.584, 4.615], [5.521, 3.827, 6.268], [6.337, 10.85, 8.654], [6.176, 10.438, 1.306], [7.804, 1.398, 5.832], [4.169, 0.28, 4.115], [9.898, 2.735, 12.447], [0.965, 6.446, 9.508], [7.647, 4.735, 10.629], [12.791, 8.785, 11.545], [9.778, 1.657, 2.561], [10.803, 14.042, 7.582], [1.319, 3.298, 12.026], [11.571, 14.044, 12.884], [6.003, 12.04, 12.142], [13.009, 5.51, 13.059], [8.097, 6.426, 0.419], [0.854, 14.083, 5.542], [2.446, 10.544, 1.07], [11.106, 3.584, 6.588], [6.757, 13.851, 2.271], [5.877, 0.115, 8.972], [12.732, 11.224, 0.309], [9.11, 12.826, 10.213], [5.019, 2.049, 1.286], [2.523, 3.022, 5.584], [1.9, 0.724, 9.246], [10.955, 4.781, 1.3], [2.121, 4.31, 2.029], [9.329, 10.968, 13.389], [4.631, 6.088, 8.272], [9.366, 10.544, 6.096], [4.104, 3.287, 10.035], [7.543, 6.994, 6.317], [9.112, 8.757, 2.853], [13.372, 3.19, 3.896], [11.403, 5.057, 10.116], [0.972, 10.911, 4.122], [6.485, 1.509, 12.306], [3.554, 9.225, 9.893], [1.805, 8.644, 6.956], [12.226, 9.305, 4.486], [5.834, 8.065, 12.314], [1.998, 7.817, 12.614], [12.132, 12.62, 4.438], [1.377, 13.857, 0.529], [11.856, 8.087, 8.112], [9.99, 5.222, 3.398], [6.392, 11.478, 4.793], [13.408, 12.371, 9.782], [12.736, 8.142, 1.103], [12.814, 2.085, 9.786], [3.284, 11.943, 6.988], [0.969, 11.977, 11.352], [3.421, 0.177, 12.256], [2.941, 8.295, 1.598], [4.557, 5.29, 13.925], [13.621, 5.978, 6.206], [9.132, 7.929, 10.302]]}}, "structure_relaxed_by_dft": {"cubic_cell_side_angstrom": 14.199, "positions_angstrom": {"As": [[3.744, 9.492, 12.347], [1.235, 11.909, 6.391], [1.49, 6.184, 7.377], [4.221, 11.927, 1.512], [5.868, 7.259, 0.336], [3.041, 0.816, 6.28], [4.603, 4.395, 1.882], [9.74, 5.282, 11.647], [11.775, 13.509, 1.21], [5.086, 7.678, 6.778], [7.112, 2.648, 0.115], [13.468, 3.514, 6.331], [8.18, 11.201, 11.408], [9.276, 0.191, 4.256], [11.615, 7.512, 13.318], [11.876, 10.843, 6.07], [1.043, 14.192, 12.419], [7.757, 12.957, 8.301], [9.993, 8.323, 4.97], [13.222, 5.442, 0.989], [3.683, 2.53, 12.412], [7.628, 11.732, 2.707], [10.662, 1.911, 8.311], [3.284, 6.886, 10.488], [11.59, 0.44, 5.138], [13.803, 0.089, 8.521], [8.1, 6.595, 2.703], [3.747, 8.769, 3.929], [1.54, 2.573, 3.481], [1.395, 8.519, 4.606], [4.986, 12.31, 10.082], [7.839, 4.801, 6.882], [10.479, 6.843, 8.378], [4.325, 12.262, 4.352], [7.991, 2.66, 10.648], [7.31, 3.459, 4.809], [1.621, 3.094, 9.785], [11.182, 9.637, 10.167], [11.572, 11.79, 12.725], [8.44, 0.595, 0.74]], "Se": [[13.775, 0.545, 1.819], [4.29, 6.584, 4.71], [5.697, 3.855, 6.535], [6.509, 10.922, 8.759], [5.945, 10.343, 1.569], [7.993, 1.433, 5.909], [4.406, 0.466, 4.315], [9.84, 2.904, 12.205], [1.023, 6.489, 9.724], [7.494, 5.032, 10.712], [12.807, 9.015, 11.928], [9.652, 1.79, 2.516], [10.917, 13.871, 7.324], [1.279, 3.193, 12.161], [11.737, 0.004, 13.092], [6.134, 12.154, 12.218], [12.83, 5.394, 12.802], [8.142, 6.383, 0.309], [0.934, 14.115, 5.421], [2.324, 10.54, 1.197], [11.065, 3.256, 6.315], [6.691, 13.893, 2.101], [5.897, 0.131, 9.036], [12.615, 11.315, 0.652], [9.216, 13.117, 10.278], [5.033, 2.101, 1.235], [2.597, 3.114, 5.586], [1.785, 0.66, 9.338], [10.897, 4.729, 1.142], [2.182, 4.408, 2.017], [9.324, 11.189, 13.549], [4.479, 6.014, 8.36], [9.506, 10.329, 6.25], [4.049, 3.104, 10.083], [7.451, 7.191, 6.535], [9.059, 8.807, 2.786], [13.488, 3.448, 3.907], [11.26, 5.004, 9.744], [0.977, 10.886, 4.21], [6.46, 1.608, 12.207], [3.641, 9.221, 9.933], [1.626, 8.575, 7.0], [12.249, 9.071, 4.504], [5.922, 8.197, 12.348], [2.105, 7.883, 12.79], [12.017, 12.425, 4.229], [1.395, 13.851, 0.652], [12.304, 8.436, 8.408], [10.11, 5.305, 3.283], [6.582, 11.602, 4.883], [13.329, 12.348, 10.04], [13.023, 7.845, 1.07], [12.69, 1.918, 9.639], [3.601, 11.826, 6.688], [1.005, 11.967, 11.395], [3.467, 0.046, 12.367], [2.955, 8.288, 1.623], [4.55, 5.335, 13.887], [13.327, 5.893, 6.684], [9.313, 8.102, 10.125]]}}, "run_times": ["melt and quench on a learned NEP in LAMMPS, and an anneal on PET-MAD-S 1.6, 6 runs (100 atoms): 1,158 to 1,281 s each on 4 vCPUs (AMD EPYC).", "r²SCAN+rVV10 relaxation in VASP, 6 runs (100 atoms): 591 to 2,623 s each on 16 vCPUs (AMD EPYC, Intel Xeon).", "r²SCAN response to a field in VASP, 3 runs (100 atoms): 1,380 to 2,401 s each on 16 vCPUs (AMD EPYC, Intel Xeon).", "r²SCAN+rVV10 force constants in VASP, 3 runs (100 atoms): 415 to 450 s each on 16 vCPUs (AMD EPYC, Intel Xeon).", "r²SCAN+rVV10 elastic constants in VASP, 6 runs (100 atoms): 533 to 1,051 s each on 16 vCPUs (AMD EPYC, Intel Xeon).", "HSE06 levels in VASP, 4 runs (100 atoms): 165 to 238 s each on 16 vCPUs (AMD EPYC, Intel Xeon).", "r²SCAN optical spectrum in VASP, 4 runs (100 atoms): 398 to 748 s each on 16 vCPUs (AMD EPYC, Intel Xeon).", "r²SCAN response to a field in VASP, with no result: 75 s on 16 vCPUs (AMD EPYC)."]}